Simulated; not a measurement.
{"series": "Fe between the atoms in ordered SiGe, at each charge, as a scatterer of heat", "what_changes": "the charge", "about": "These values are gathered from the members' own records, and the series may have further members that aren't given here. A pair of members is compared in the methods that have both. The methods disagree on it if two put it in opposite orders, each by more than any stated margin, and it's otherwise too close to tell if one is within that margin. Signs are counted likewise. A percentage is null where the mean size is within the margin. Agreement between methods doesn't show that they're right.", "quantities": [{"quantity": "the thermal resistivity that 1e20 defects per cm³ add at 300 K, in m K/kW", "methods_and_checks": ["Each value is from VASP's force constants in that method, our T-matrix for one defect, and phono3py's Boltzmann equation, with our own sum over the three lowest branches. HSE06 and PBEsol take part of their force constants from r²SCAN, so the three aren't independent. Scattering by free carriers is left out, and for dopants that give them the measured added resistivity is typically four times r²SCAN's. For other impurities r²SCAN's is typically off by a factor of 1.6, either way. Both missed our pass mark of 1.5. Defects nearly always lower the conductivity, so the tally of signs says little here."], "members": [{"member": "a charge of +1", "note": "It's rough in r²SCAN, for a reason that its own record gives.", "r²SCAN": 9.72}, {"member": "a charge of 0", "r²SCAN": 5.61, "HSE06": 5.64, "PBEsol": 6.19}]}, {"quantity": "the fall in the conductivity, as a mean over directions, at 300 K with 1e20 defects per cm³, in per cent", "methods_and_checks": ["Each value is from VASP's force constants in that method, our T-matrix for one defect, and phono3py's Boltzmann equation, with our own sum over the three lowest branches. HSE06 and PBEsol take part of their force constants from r²SCAN, so the three aren't independent. Scattering by free carriers is left out, and for dopants that give them the measured added resistivity is typically four times r²SCAN's. For other impurities r²SCAN's is typically off by a factor of 1.6, either way. Both missed our pass mark of 1.5. Defects nearly always lower the conductivity, so the tally of signs says little here."], "members": [{"member": "a charge of +1", "note": "It's rough in r²SCAN, for a reason that its own record gives.", "r²SCAN": 55.4}, {"member": "a charge of 0", "r²SCAN": 41.8, "HSE06": 42.9, "PBEsol": 39.9}]}]}